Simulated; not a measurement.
{"material": "NaTa₀.₂₅Nb₀.₇₅O₃/SrTiO₃ on NdGaO₃(001)", "family": "junctions of perovskite oxides", "design": {"substrate": "NdGaO3", "face": "001", "first": "NaTa0.25Nb0.75O3", "second": "SrTiO3"}, "junction": "NaTa₀.₂₅Nb₀.₇₅O₃/SrTiO₃ on NdGaO₃(001)", "structure": "perovskite", "substrate": "NdGaO₃", "face": "(001)", "method": {"program": "dft", "version": "0.2.0 for most permittivities and relaxations of superlattices", "settings": "PAW at 520 eV. Each layer is relaxed in r²SCAN as a strained bulk crystal. Its band edges are those of a dielectric-dependent hybrid, which is PBE0 with its share of exact exchange set once to the inverse of the layer's electronic permittivity in r²SCAN. r²SCAN adds the shifts from a finer k-mesh and from spin–orbit coupling. The potentials at the atoms of an r²SCAN superlattice line up the two layers, whose middles are held while the interfaces relax, and the barriers are the mean of its two interfaces'."}, "check_against_measurements": {"summary": "The barrier for holes was compared with five measured junctions (Schafranek et al., 2011; Treske et al., 2015; Baniecki et al., 2017; Kim et al., 2019; Hoffmann et al., 2026), which are too few for a verdict. Two of the five are photoemission values that their authors think 0.3 and 0.4 eV too small, and two more junctions were left out since laboratories disagree. Its mean error was 0.58 eV in a value, more than the measured values' mean size of 0.34 eV, and 0.43 eV in a change between two junctions, which beats predicting no change (0.73 eV) only through one of the five. Two barriers calculated as 1.1 eV were measured as 0.16 and 0.30 eV, and one calculated as −0.54 eV as 0.15 eV. HSE06, which hadn't been chosen beforehand, did better on the same five, with 0.37 eV in a value and 0.16 eV in a change. The barrier for electrons did worse than predicting no change, with a mean error of 1.2 eV on six junctions, whose values were derived from valence offsets and gaps, or from tunnelling fits that their authors call underestimates (Kim et al., 2017 and 2019; Cho et al., 2021). Alloys and the gaps are unchecked.", "properties": {"barrier for holes": {"bar": "missed, with too few cases, an error in a change of 0.43 eV, against a bar of 0.35 and 0.73 for predicting no change, and an error in a value of 0.58 eV, against a bar of 0.17", "least_change_taken_as_resolved": "0.75 eV"}}, "failed": {"barrier for electrons": "an error in a change of 0.83 eV, against a bar of 0.13 and 0.27 for predicting no change"}}, "warnings": "An alloy is one small ordered cell, the interfaces are undoped, and the atoms don't vibrate. Whether a layer could be grown, or would relax its strain, separate or take another structure, is untested. Each bulk layer keeps a centre of inversion, so a ferroelectric is calculated unpolarised. The superlattice's free planes can polarise. In five junctions with a titanate, barring their moves in the plane changed the r²SCAN line-up by up to 0.05 eV. Relaxed in the DFT code's r²SCAN, eleven alloys' lattice constants lay from 0.1% below to 0.8% above the interpolated ones, so an alloy's strains can be out by that much. Two B cations in equal amounts are in rock-salt order, whose gap may be far from a random alloy's. The layers share an AO plane at one interface and a BO₂ plane at the other, and the barriers are the mean of the two. Those planes leave no charge even where the cations' valences differ, so any electron gas is left out.", "definitions": "The barrier for electrons is the second layer's conduction edge less the first's, and that for holes is the first's valence edge less the second's. Of the four methods, the last is the result, and the only one that the check against measurements speaks of. The substrate only sets the lattice in the plane. Strain is positive under tension, against a lattice that in an alloy is interpolated linearly between calculated ones.", "barriers_from_the_first_layer_into_the_second_eV": {"r²SCAN": {"electrons": 0.169, "holes": -0.377}, "HSE06": {"electrons": 0.332, "holes": -0.38}, "dielectric-dependent hybrid": {"electrons": 0.247, "holes": -0.428}, "that hybrid with spin–orbit coupling": {"electrons": 0.255, "holes": -0.436}}, "calculated_alignment": "staggered (type II)", "layers": [{"material": "NaTa₀.₂₅Nb₀.₇₅O₃", "is_an_ordered_model_of_an_alloy": true, "strains_along_the_cell_vectors_in_the_plane_percent": [-0.4, -0.4], "principal_strains_in_the_plane_percent": [-0.4, -0.4], "strain_along_the_growth_percent": 0.33, "mean_bonds_A": {"Ta–O": 1.98, "Nb–O": 1.982}, "mean_B_O_B_angles_degrees": {"in the plane": 155.3, "across the plane": 158.1}, "electronic_permittivity_r2scan": 5.35, "share_of_exact_exchange": 0.187, "orbitals_of_the_edges_r2scan": {"valence": {"O 2p": 0.996}, "conduction": {"O 2p": 0.017, "Ta 5d": 0.057, "Nb 4d": 0.926}}, "gap_eV": {"r²SCAN": 2.589, "HSE06": 3.511, "dielectric-dependent hybrid": 3.717, "that hybrid with spin–orbit coupling": 3.701}, "structure_before_relaxing_A": {"symbols": ["O", "O", "O", "O", "O", "O", "O", "O", "O", "O", "O", "O", "Ta", "Nb", "Nb", "Nb", "Na", "Na", "Na", "Na"], "cell": [[5.47, 0.0, 0.0], [0.0, 5.47, 0.0], [0.0, 0.0, 7.784726]], "positions": [[1.23075, 1.50425, -0.19464], [3.96575, 1.23075, 0.19464], [1.50425, 4.23925, -0.19464], [4.23925, 3.96575, 0.19464], [0.27347, 0.0, 1.946181], [2.46153, 2.735, 1.946181], [1.23075, 1.50425, 4.087003], [3.96575, 1.23075, 3.697723], [1.50425, 4.23925, 4.087003], [4.23925, 3.96575, 3.697723], [-0.27347, 0.0, 5.838544], [3.00847, 2.735, 5.838544], [0.0, 0.0, 0.0], [2.735, 2.735, 0.0], [0.0, 0.0, 3.892363], [2.735, 2.735, 3.892363], [2.735, 0.0, 1.946181], [0.0, 2.735, 1.946181], [2.735, 0.0, 5.838544], [0.0, 2.735, 5.838544]]}, "structure_after_relaxing_A": {"symbols": ["O", "O", "O", "O", "O", "O", "O", "O", "O", "O", "O", "O", "Ta", "Nb", "Nb", "Nb", "Na", "Na", "Na", "Na"], "cell": [[5.47, 0.0, 0.0], [0.0, 5.47, 0.0], [-0.000369, 0.000443, 7.791615]], "positions": [[1.134782, 1.596713, 7.522607], [3.871788, 1.137588, 0.268313], [1.597842, 4.332855, 7.523302], [4.334849, 3.87373, 0.269008], [0.367612, 0.081331, 1.946547], [2.366819, 2.815808, 1.948059], [1.132298, 1.599942, 4.1636], [3.867463, 1.134963, 3.628543], [1.602168, 4.33548, 4.163073], [4.337333, 3.8705, 3.628015], [5.102019, -0.080889, 5.845069], [3.102812, 2.654634, 5.843557], [-0.0, 0.0, 0.0], [2.735, 2.735, 0.0], [-0.000185, 0.000221, 3.895808], [2.734815, 2.735221, 3.895808], [2.747322, -0.141059, 1.950544], [-0.013146, 2.595702, 1.95062], [2.722309, 0.141502, 5.841071], [0.012777, 2.874741, 5.840995]]}}, {"material": "SrTiO₃", "is_an_ordered_model_of_an_alloy": false, "strains_along_the_cell_vectors_in_the_plane_percent": [-0.98, -0.98], "principal_strains_in_the_plane_percent": [-0.98, -0.98], "strain_along_the_growth_percent": 0.83, "mean_bonds_A": {"Ti–O": 1.951}, "mean_B_O_B_angles_degrees": {"in the plane": 169.3, "across the plane": 180.0}, "electronic_permittivity_r2scan": 5.64, "share_of_exact_exchange": 0.177, "orbitals_of_the_edges_r2scan": {"valence": {"O 2p": 0.99, "Ti 3d": 0.01}, "conduction": {"O 2p": 0.012, "Ti 3d": 0.988}}, "gap_eV": {"r²SCAN": 2.382, "HSE06": 3.463, "dielectric-dependent hybrid": 3.536, "that hybrid with spin–orbit coupling": 3.52}, "structure_before_relaxing_A": {"symbols": ["O", "O", "O", "O", "O", "O", "O", "O", "O", "O", "O", "O", "Ti", "Ti", "Ti", "Ti", "Sr", "Sr", "Sr", "Sr"], "cell": [[5.47, 0.0, 0.0], [0.0, 5.47, 0.0], [0.0, 0.0, 7.858181]], "positions": [[1.23075, 1.50425, -0.196457], [3.96575, 1.23075, 0.196457], [1.50425, 4.23925, -0.196457], [4.23925, 3.96575, 0.196457], [0.273496, 0.0, 1.964545], [2.461504, 2.735, 1.964545], [1.50425, 1.23075, 4.125548], [4.23925, 1.50425, 3.732633], [1.23075, 3.96575, 4.125548], [3.96575, 4.23925, 3.732633], [-0.273496, 0.0, 5.893636], [3.008496, 2.735, 5.893636], [0.0, 0.0, 0.0], [2.735, 2.735, 0.0], [0.0, 0.0, 3.929091], [2.735, 2.735, 3.929091], [2.735, 0.0, 1.964545], [0.0, 2.735, 1.964545], [2.735, 0.0, 5.893636], [0.0, 2.735, 5.893636]]}, "structure_after_relaxing_A": {"symbols": ["O", "O", "O", "O", "O", "O", "O", "O", "O", "O", "O", "O", "Ti", "Ti", "Ti", "Ti", "Sr", "Sr", "Sr", "Sr"], "cell": [[5.47, 0.0, 0.0], [0.0, 5.47, 0.0], [0.0, -0.000111, 7.876939]], "positions": [[1.240003, 1.494894, 7.876584], [3.975003, 1.239994, 0.000355], [1.494997, 4.229894, 7.876584], [4.229997, 3.974994, 0.000355], [0.000494, -2.8e-05, 1.969235], [2.734506, 2.734972, 1.969235], [1.494997, 1.239939, 3.938825], [4.229997, 1.49495, 3.938114], [1.240003, 3.974939, 3.938825], [3.975003, 4.22995, 3.938114], [5.469506, -8.4e-05, 5.907705], [2.735494, 2.734916, 5.907705], [0.0, 0.0, -0.0], [2.735, 2.735, 0.0], [0.0, -5.6e-05, 3.93847], [2.735, 2.734944, 3.93847], [2.734933, -2.8e-05, 1.969235], [6.7e-05, 2.734972, 1.969235], [2.735067, -8.4e-05, 5.907705], [-6.7e-05, 2.734916, 5.907705]]}}], "superlattice": {"thicknesses_A": {"NaTa₀.₂₅Nb₀.₇₅O₃": 21.4, "SrTiO₃": 25.6}, "atoms_held": [1, 3, 6, 8, 11, 14, 17, 20, 23, 26, 29, 31, 34, 36, 39, 42, 45, 48, 51, 53, 56, 59, 63, 66, 70, 73, 76, 79, 82, 85, 89, 92, 95, 98, 102, 105, 108, 111, 115, 118], "structure_before_relaxing_A": {"symbols": ["O", "O", "O", "O", "O", "O", "O", "O", "O", "O", "O", "O", "O", "O", "O", "O", "O", "O", "O", "O", "O", "O", "O", "O", "O", "O", "O", "O", "O", "O", "O", "O", "O", "Ta", "Ta", "Ta", "Nb", "Nb", "Nb", "Nb", "Nb", "Nb", "Nb", "Nb", "Na", "Na", "Na", "Na", "Na", "Na", "Na", "Na", "Na", "Na", "Na", "O", "O", "O", "O", "O", "O", "O", "O", "O", "O", "O", "O", "O", "O", "O", "O", "O", "O", "O", "O", "O", "O", "O", "O", "O", "O", "O", "O", "O", "O", "O", "O", "O", "O", "O", "O", "O", "O", "O", "Ti", "Ti", "Ti", "Ti", "Ti", "Ti", "Ti", "Ti", "Ti", "Ti", "Ti", "Ti", "Ti", "Sr", "Sr", "Sr", "Sr", "Sr", "Sr", "Sr", "Sr", "Sr", "Sr", "Sr", "Sr", "Sr"], "cell": [[5.47, 0.0, 0.0], [0.0, 5.47, 0.0], [-0.001015, 0.000858, 47.026993]], "positions": [[1.134136, 1.597128, 46.757985], [1.134782, 1.596713, 7.522607], [1.134413, 1.597156, 15.314222], [3.871419, 1.138031, 8.059928], [3.87105, 1.138474, 15.851543], [1.597196, 4.33327, 46.75868], [1.597842, 4.332855, 7.523302], [1.597473, 4.333298, 15.314917], [4.33448, 3.874173, 8.060623], [4.334111, 3.874616, 15.852238], [0.367612, 0.081331, 1.946547], [0.367243, 0.081774, 9.738162], [0.366874, 0.082217, 17.529777], [2.366819, 2.815808, 1.948059], [2.36645, 2.816251, 9.739674], [2.366081, 2.816694, 17.531289], [1.132298, 1.599942, 4.1636], [1.131929, 1.600385, 11.955215], [1.13156, 1.600828, 19.74683], [3.867463, 1.134963, 3.628543], [3.867094, 1.135406, 11.420158], [3.866725, 1.135849, 19.211773], [1.602168, 4.33548, 4.163073], [1.601799, 4.335923, 11.954688], [1.60143, 4.336366, 19.746303], [4.337333, 3.8705, 3.628015], [4.336964, 3.870943, 11.41963], [4.336595, 3.871386, 19.211245], [5.102019, 5.389111, 5.845069], [5.10165, 5.389554, 13.636684], [3.102812, 2.654634, 5.843557], [3.102443, 2.655077, 13.635172], [3.102074, 2.65552, 21.426787], [0.0, 0.0, -0.0], [5.469631, 0.000443, 7.791615], [5.469262, 0.000886, 15.58323], [2.734631, 2.735443, 7.791615], [2.734262, 2.735886, 15.58323], [5.469815, 0.000221, 3.895808], [5.469446, 0.000664, 11.687423], [5.469077, 0.001107, 19.479038], [2.734815, 2.735221, 3.895808], [2.734446, 2.735664, 11.687423], [2.734077, 2.736107, 19.479038], [2.747322, 5.328941, 1.950544], [2.746953, 5.329384, 9.742159], [2.746584, 5.329827, 17.533774], [5.456854, 2.595702, 1.95062], [5.456485, 2.596145, 9.742235], [5.456116, 2.596588, 17.53385], [2.722309, 0.141502, 5.841071], [2.72194, 0.141945, 13.632686], [0.012777, 2.874741, 5.840995], [0.012408, 2.875184, 13.63261], [0.012039, 2.875627, 21.424225], [1.238988, 1.496196, 23.395821], [1.238988, 1.496085, 31.27276], [1.238988, 1.495974, 39.149699], [3.973988, 1.241185, 23.396531], [3.973988, 1.241074, 31.27347], [3.973988, 1.240963, 39.150409], [3.975003, 1.239994, 0.000355], [1.493982, 4.231196, 23.395821], [1.493982, 4.231085, 31.27276], [1.493982, 4.230974, 39.149699], [4.228982, 3.976185, 23.396531], [4.228982, 3.976074, 31.27347], [4.228982, 3.975963, 39.150409], [4.229997, 3.974994, 0.000355], [-0.000521, 0.001163, 25.365411], [-0.000521, 0.001052, 33.24235], [-0.000521, 0.000941, 41.119289], [2.733491, 2.736163, 25.365411], [2.733491, 2.736052, 33.24235], [2.733491, 2.735941, 41.119289], [1.493982, 1.24113, 27.335001], [1.493982, 1.241019, 35.21194], [1.493982, 1.240908, 43.088879], [4.228982, 1.496141, 27.33429], [4.228982, 1.49603, 35.211229], [4.228982, 1.495919, 43.088168], [1.238988, 3.97613, 27.335001], [1.238988, 3.976019, 35.21194], [1.238988, 3.975908, 43.088879], [3.973988, 4.231141, 27.33429], [3.973988, 4.23103, 35.211229], [3.973988, 4.230919, 43.088168], [5.468491, 0.001218, 21.426942], [5.468491, 0.001107, 29.303881], [5.468491, 0.000996, 37.18082], [5.468491, 0.000885, 45.057759], [2.734479, 2.736107, 29.303881], [2.734479, 2.735996, 37.18082], [2.734479, 2.735885, 45.057759], [5.468985, 0.001191, 23.396176], [5.468985, 0.00108, 31.273115], [5.468985, 0.000969, 39.150054], [2.733985, 2.736191, 23.396176], [2.733985, 2.73608, 31.273115], [2.733985, 2.735969, 39.150054], [2.735, 2.735, -0.0], [5.468985, 0.001135, 27.334646], [5.468985, 0.001024, 35.211585], [5.468985, 0.000913, 43.088524], [2.733985, 2.736135, 27.334646], [2.733985, 2.736024, 35.211585], [2.733985, 2.735913, 43.088524], [2.733918, 0.001163, 25.365411], [2.733918, 0.001052, 33.24235], [2.733918, 0.000941, 41.119289], [5.469052, 2.736163, 25.365411], [5.469052, 2.736052, 33.24235], [5.469052, 2.735941, 41.119289], [2.734052, 0.001218, 21.426942], [2.734052, 0.001107, 29.303881], [2.734052, 0.000996, 37.18082], [2.734052, 0.000885, 45.057759], [5.468918, 2.736107, 29.303881], [5.468918, 2.735996, 37.18082], [5.468918, 2.735885, 45.057759]]}, "structure_after_relaxing_A": {"symbols": ["O", "O", "O", "O", "O", "O", "O", "O", "O", "O", "O", "O", "O", "O", "O", "O", "O", "O", "O", "O", "O", "O", "O", "O", "O", "O", "O", "O", "O", "O", "O", "O", "O", "Ta", "Ta", "Ta", "Nb", "Nb", "Nb", "Nb", "Nb", "Nb", "Nb", "Nb", "Na", "Na", "Na", "Na", "Na", "Na", "Na", "Na", "Na", "Na", "Na", "O", "O", "O", "O", "O", "O", "O", "O", "O", "O", "O", "O", "O", "O", "O", "O", "O", "O", "O", "O", "O", "O", "O", "O", "O", "O", "O", "O", "O", "O", "O", "O", "O", "O", "O", "O", "O", "O", "O", "Ti", "Ti", "Ti", "Ti", "Ti", "Ti", "Ti", "Ti", "Ti", "Ti", "Ti", "Ti", "Ti", "Sr", "Sr", "Sr", "Sr", "Sr", "Sr", "Sr", "Sr", "Sr", "Sr", "Sr", "Sr", "Sr"], "cell": [[5.47, 0.0, 0.0], [0.0, 5.47, 0.0], [-0.001015, 0.000858, 47.026993]], "positions": [[1.215946, 1.518913, 46.839441], [1.134782, 1.596713, 7.522607], [1.117048, 1.603611, 15.302425], [3.871419, 1.138031, 8.059928], [3.838999, 1.112126, 15.817752], [1.542599, 4.239005, 46.839061], [1.597842, 4.332855, 7.523302], [1.588058, 4.329651, 15.348938], [4.33448, 3.874173, 8.060623], [4.333593, 3.864305, 15.855005], [0.289151, 0.024021, 1.96205], [0.367243, 0.081774, 9.738162], [0.312152, 0.150764, 17.52659], [2.459608, 2.763334, 1.943974], [2.36645, 2.816251, 9.739674], [2.396845, 2.759284, 17.531102], [1.104973, 1.590376, 4.144387], [1.131929, 1.600385, 11.955215], [1.09496, 1.657386, 19.76184], [3.813022, 1.060144, 3.66815], [3.867094, 1.135406, 11.420158], [3.828304, 1.10697, 19.349413], [1.623671, 4.328483, 4.146921], [1.601799, 4.335923, 11.954688], [1.686271, 4.425065, 19.58812], [4.393351, 3.798039, 3.668652], [4.336964, 3.870943, 11.41963], [4.370818, 3.857017, 19.224818], [5.099175, 5.364116, 5.85289], [5.10165, 5.389554, 13.636684], [3.090841, 2.632363, 5.846245], [3.102443, 2.655077, 13.635172], [2.959408, 2.80083, 21.432965], [-0.015262, 0.002606, 0.045135], [5.469631, 0.000443, 7.791615], [5.483093, 0.023508, 15.574895], [2.734631, 2.735443, 7.791615], [2.762823, 2.738073, 15.587145], [5.421551, 0.114109, 3.929162], [5.469446, 0.000664, 11.687423], [5.457531, -0.094131, 19.475078], [2.771824, 2.853733, 3.889689], [2.734446, 2.735664, 11.687423], [2.666889, 2.669826, 19.498202], [2.677373, 5.474958, 1.884201], [2.746953, 5.329384, 9.742159], [2.736942, 5.325033, 17.526536], [5.51131, 2.720898, 1.886125], [5.456485, 2.596145, 9.742235], [5.464652, 2.580889, 17.525366], [2.700725, 0.190821, 5.838322], [2.72194, 0.141945, 13.632686], [0.028392, 2.917249, 5.838133], [0.012408, 2.875184, 13.63261], [-0.051961, 2.744657, 21.672006], [1.35248, 1.383121, 23.30075], [1.238988, 1.496085, 31.27276], [1.238165, 1.496605, 39.125695], [4.074763, 1.335406, 23.484475], [3.973988, 1.241074, 31.27347], [3.982298, 1.249707, 39.164376], [3.907378, 1.166688, 0.09578], [1.396446, 4.127324, 23.383486], [1.493982, 4.231085, 31.27276], [1.490246, 4.235663, 39.125651], [4.105481, 4.101211, 23.564291], [4.228982, 3.976074, 31.27347], [4.22442, 3.989012, 39.164354], [4.287585, 3.880773, 0.093456], [0.094388, 0.038055, 25.381071], [-0.000521, 0.001052, 33.24235], [0.056756, 0.002233, 41.111472], [2.648381, 2.692498, 25.381416], [2.733491, 2.736052, 33.24235], [2.67851, 2.737377, 41.102795], [1.485941, 1.24879, 27.40625], [1.493982, 1.241019, 35.21194], [1.446679, 1.288032, 43.132618], [4.216417, 1.476454, 27.318581], [4.228982, 1.49603, 35.211229], [4.195307, 1.463459, 43.005905], [1.255104, 3.985852, 27.364447], [1.238988, 3.976019, 35.21194], [1.278684, 4.026644, 43.133377], [3.995564, 4.209191, 27.288473], [3.973988, 4.23103, 35.211229], [4.009858, 4.204013, 43.004443], [5.309503, -0.111155, 21.425944], [5.443246, -0.009022, 29.308628], [5.468491, 0.000996, 37.18082], [5.334052, -0.012743, 45.047578], [2.760366, 2.748807, 29.308571], [2.734479, 2.735996, 37.18082], [2.865622, 2.726932, 45.029075], [5.45284, 0.019745, 23.434282], [5.468985, 0.00108, 31.273115], [5.474763, 0.004708, 39.128731], [2.727154, 2.761652, 23.431044], [2.733985, 2.73608, 31.273115], [2.728616, 2.739778, 39.162306], [2.705334, 2.752349, 0.065792], [5.47515, 0.012914, 27.34678], [5.468985, 0.001024, 35.211585], [5.458667, 0.016341, 43.038155], [2.723493, 2.740645, 27.345459], [2.733985, 2.736024, 35.211585], [2.740076, 2.753014, 43.113829], [2.732173, 0.01494, 25.385593], [2.733918, 0.001052, 33.24235], [2.731811, 0.012204, 41.105815], [5.460309, 2.751449, 25.356554], [5.469052, 2.736052, 33.24235], [5.470024, 2.746532, 41.106305], [2.725716, 0.021266, 21.600921], [2.740525, -0.004428, 29.309557], [2.734052, 0.000996, 37.18082], [2.724173, 0.032574, 44.999429], [5.467113, 2.734691, 29.304572], [5.468918, 2.735996, 37.18082], [5.465384, 2.759638, 45.000633]]}}, "run_times": ["r²SCAN relaxation of a strained layer in the DFT code, 4 runs (20 atoms): 42 to 65 s each on 16 vCPUs (AMD EPYC, Intel Xeon).", "r²SCAN bands and permittivity of a strained layer in the DFT code, 2 runs (20 atoms): 130 to 216 s each on 16 vCPUs (AMD EPYC, Intel Xeon).", "r²SCAN, HSE06, dielectric-dependent hybrid and spin–orbit levels of a strained layer in the DFT code, 2 runs (20 atoms): 105 to 267 s each on 16 vCPUs (AMD EPYC, Intel Xeon).", "r²SCAN relaxation of the superlattice (120 atoms): 561 s on 16 vCPUs (Intel Xeon)."]}